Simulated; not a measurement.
{"formula": "KRe4O8F13", "space_group": "C2", "property": "orbital make-up of the electronic states", "method": {"name": "r²SCAN+rVV10, with Löwdin's projections of the states", "program": "our DFT code", "known_error": "In our tests on 61 crystals, our DFT code and VASP agreed within 0.05 eV on a centre and 1 point on a share nine times in ten, but another choice of orbitals often changes a share by 10 to 60% of itself, and typically moves a centre by 0.1 eV, or by 0.3 for an early metal's d and 0.7 for a metal's p."}, "notes": ["Our DFT code projects the states on free atoms' orbitals, made orthogonal by Löwdin's method, and our own script averages over energy, so counts and shares are approximate.", "A shell's centre is the mean energy of the middle 80% of its filled states, over all its element's atoms, and its marks are the means around their 10% and 90% points. Its count includes its share of the bonds, so a formally empty shell has one too.", "What a shell has below the lowest energy that is counted, as in the 2s bands of N, O and F, is left out, so its count can be short.", "Energies are from the valence-band top, and states are counted down to −12 eV, or −17 for K 3p. A shell may have gaps between its marks, so its centre is a mean and needn't be a level. Weight in a distant band can pull a mark far out, and the centre too.", "The shares of the highest filled and the lowest empty state are means over any states that are degenerate with them. Those within 0.3 eV can differ, since a flatter band nearby can outweigh that state.", "The rest of the states lies in shells that aren't named, such as most elements' outer s, or in no orbital, as between the atoms. Most metals' empty p shells aren't projected on, so their neighbours' counts and shares take in part of that weight.", "These states are calculated without spin–orbit coupling, which would split Re 5d.", "The remaining notes are on the crystal's structure and ground state.", "The gap of a halide in r²SCAN+rVV10 is typically 25 to 35% too narrow, by our tests."], "caution": "The crystal's structure or ground state is in some doubt; see the notes after the results.", "values": {"filled_shells": {"K 3p": {"electrons_per_atom": 6.0, "centre_eV": -9.41, "lower_mark_eV": -9.4, "upper_mark_eV": -9.4}, "Re 5d": {"electrons_per_atom": 3.7, "centre_eV": -4.65, "lower_mark_eV": -5.6, "upper_mark_eV": -2.6}, "O 2p": {"electrons_per_atom": 4.4, "centre_eV": -2.01, "lower_mark_eV": -4.7, "upper_mark_eV": -0.3}, "F 2p": {"electrons_per_atom": 5.5, "centre_eV": -2.77, "lower_mark_eV": -5.3, "upper_mark_eV": -1.1}}, "shares_within_0.3_eV_of_the_valence_band_top_percent": {"O 2p": 88, "F 2p": 10, "Re 5d": 1, "the rest": 1}, "shares_within_0.3_eV_of_the_conduction_band_bottom_percent": {"Re 5d": 56, "O 2p": 26, "F 2p": 15, "the rest": 3}, "shares_of_the_highest_filled_state_percent": {"O 2p": 86, "F 2p": 13, "Re 5d": 1, "the rest": 1}, "shares_of_the_lowest_empty_state_percent": {"Re 5d": 57, "O 2p": 24, "F 2p": 15, "the rest": 4}}, "structure": {"cell": {"a": 27.065, "b": 4.909, "c": 5.348, "beta": 95.62}, "sites": [["K", "2a", 0, 0.0536, 0], ["Re", "4c", 0.0759, 0.4692, 0.5584], ["Re", "4c", 0.1971, 0.0056, 0.1139], ["O", "4c", 0.0816, 0.2992, 0.2875], ["O", "4c", 0.1327, 0.5985, 0.6317], ["O", "4c", 0.1453, 0.8232, 0.1329], ["O", "4c", 0.1829, 0.3031, 0.2419], ["F", "2b", 0, 0.3188, 0.5], ["F", "4c", 0.0448, 0.6, 0.8456], ["F", "4c", 0.0464, 0.7755, 0.4042], ["F", "4c", 0.0826, 0.1565, 0.7575], ["F", "4c", 0.1859, 0.1021, 0.7804], ["F", "4c", 0.2327, 0.6833, -0.0533], ["F", "4c", 0.2352, 0.8654, 0.3859]], "relaxed_in": "r²SCAN+rVV10", "starting_structure": "a calculated one from the Materials Project"}, "ground_state": {"method": "r²SCAN+rVV10", "program": "our DFT code", "energy_above_hull_meV_per_atom": 2, "magnetic_order": "none"}, "notes_on_the_results": {"notes": ["The highest energy at which K 3p holds most of the states is −9.34 eV, and the next band begins 3.40 eV above that.", "The remaining notes are on the crystal's structure and ground state.", "The crystal's relaxation moved far from the starting structure."]}, "run_times": {"this_property": ["Our DFT code, r²SCAN+rVV10 single point with density of states (26 atoms, 5×5×5 k-mesh, 1,584-point k-mesh for the density of states): 2.2 min on 16 vCPUs (AMD EPYC)."]}}